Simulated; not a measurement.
{"formula": "HfZrTiNiPd3As4", "space_group": "Pm", "property": "plasma frequency and Fermi velocity", "method": {"name": "r²SCAN", "program": "The DFT code and BoltzTraP2 26.3.1", "known_error": "In our tests on 28 metals, its plasma frequencies missed the measured ones by 13% in the median and were mostly too high, most of all in the magnets Fe and FeSn, at 1.7 and 2.6 times the measured."}, "notes": ["BoltzTraP2 interpolated the bands from 2254 irreducible k-points. The sums over the Fermi surface are at 300 K, without spin–orbit coupling. The plasma frequency is Drude's, unscreened. All electrons are taken to have one mean free path λ, which isn't calculated. Correlations that make electrons heavier are left out."], "caution": "Some of these results are doubtful; see the notes after them.", "values": {"plasma_frequency_eV": 0.93, "rms_fermi_velocity_1e5_m_per_s": 2.44, "resistivity_times_mean_free_path_1e-16_ohm_m2": 149, "lowest_plasma_frequency_eV": 0.73, "highest_plasma_frequency_eV": 1.09, "resistivity_times_mean_free_path_along_best_axis_1e-16_ohm_m2": 105, "resistivity_times_mean_free_path_along_worst_axis_1e-16_ohm_m2": 227}, "structure": {"cell": {"a": 6.449, "b": 3.822, "c": 7.615, "beta": 91.95}, "sites": [["Hf", "1a", 0, 0, 0], ["Zr", "1b", 0.0774, 0.5, 0.3771], ["Ti", "1b", 0.5736, 0.5, 0.4987], ["Ni", "1a", 0.3888, 0, 0.2498], ["Pd", "1a", 0.9009, 0, 0.6303], ["Pd", "1b", 0.1806, 0.5, 0.7578], ["Pd", "1b", 0.6833, 0.5, 0.1157], ["As", "1a", 0.3163, 0, 0.5591], ["As", "1a", 0.7701, 0, 0.3165], ["As", "1b", 0.293, 0.5, 0.0765], ["As", "1b", 0.7514, 0.5, 0.8003]], "relaxed_in": "r²SCAN", "starting_structure": "a calculated one from the Open Quantum Materials Database"}, "ground_state": {"method": "r²SCAN", "program": "dft", "energy_above_hull_meV_per_atom": 18, "magnetic_order": "none"}, "notes_on_the_results": {"notes": ["The plasma frequency is 1.09 eV along b, 0.92 at 14° from [101] and 0.73 at 5° from [10−1], with a root mean square of 0.93. On their own k-mesh, these sums have 0.094 states per eV and atom at the Fermi level.", "The resistivity times λ is 105 × 10⁻¹⁶ Ω m² along b, 161 at 16° from [101] and 227 at 7° from [10−1], with a harmonic mean of 149.", "In this method it has few carriers, whose number rests on a slight overlap of the bands, so these figures are only rough."]}, "run_times": {"this_property": ["r²SCAN single point with band energies, 8 runs (11 atoms, 240 k-points): from 16 s (bands at 110 k-points) to 93 s (bands at 1,127 k-points) on 16 vCPUs, summing to 7.7 min.", "BoltzTraP2, band interpolation and Boltzmann transport, 4 runs (11 atoms, 4 bands): from 4 s (110 irreducible k-points) to 35 s (2,254 irreducible k-points) on 4 vCPUs (AMD EPYC), summing to 49 s.", "Together these used 2.1 vCPU-hours."]}}